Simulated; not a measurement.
{"formula": "Ga2AlN3", "space_group": "Imm2", "property": "point defect", "of": {"defect": "interstitial H"}, "method": {"name": "DD-RSH-CAM supercell at one k-point, with the atoms held where r²SCAN left them after a search in PBEsol, and corrected for its size", "program": "VASP 6.6.1, with our DFT code for the band gap and the permittivities, and pydefect 0.10.1 for the correction", "known_error": "Hydrogen's levels were 0.13 eV from measured ones on average in eight semiconductors, though in wide gaps it came out deep where a shallow state is also seen."}, "notes": ["Charges from +1 to −1 were calculated, in a supercell of 72 atoms whose images lie 9.5 Å apart. There, at one mean-value k-point, away from Γ, VASP relaxed eleven defect structures with PBEsol, and then, with r²SCAN, the best at each charge that the defect held. A relaxation stops, often at its first step in the second functional, once it is predicted to gain under 4 meV more in the first or 8 meV in the second, and that gain is counted. One that runs out of steps may have up to 50 meV left. The size correction (after Kumagai and Oba) uses a static permittivity of 9.2.", "VASP then ran DD-RSH-CAM on four of the defect's structures and on the perfect cell, with the atoms held. Those are the states that were stable in r²SCAN or might become so, and the hybrid hasn't tested any other charge. The valence-band top is the perfect cell's highest level, moved by r²SCAN's step from its k-point to the true top, and the gap of 4.3 eV is DD-RSH-CAM's by our DFT code. DD-RSH-CAM's share of exact exchange falls from 100% at short range to 20% at long range, which is the inverse of the crystal's electronic permittivity, and is half way between at 0.3 Å.", "Only its likeliest places were calculated, so a lower one may have been missed. Only the nearest neighbours are listed, so longer bonds may be left out.", "The remaining notes are on the crystal's structure and ground state.", "The gap in r²SCAN is typically 20 to 30% too narrow, by our tests."], "values": {"host_band_gap_eV": 4.32, "stable_charges": [1, -1], "transition_levels": [{"charges": "+1/-1", "above_valence_band_eV": 3.32, "below_conduction_band_eV": 1.01}]}, "structure": {"cell": {"a": 3.151, "b": 9.453, "c": 4.451}, "sites": [["Ga", "4d", 0, 0.3341, 0], ["Al", "2a", 0, 0, 0.0011], ["N", "2b", 0, 0.5, 0.7377], ["N", "4d", 0, 0.1627, 0.7565]], "relaxed_in": "r²SCAN", "starting_structure": "a calculated one from the Alexandria database"}, "ground_state": {"method": "r²SCAN", "program": "our DFT code", "energy_above_hull_meV_per_atom": 13, "magnetic_order": "none"}, "notes_on_the_results": {"notes": ["As the Fermi level rises through the gap, the defect's charge goes from +1 to −1. (+1/−1) lies 3.32 eV above the valence-band top and 1.01 eV below the conduction-band bottom. It takes more than one electron at once (negative U), and there the charge 0 lies 0.97 eV higher by a hydrogen-like estimate.", "Counting from the valence-band top, the study from r²SCAN's energies, in HSE06's gap of 3.8 eV, has (+1/−1) at 2.79 eV. That puts (+1/−1) 0.98 eV below HSE06's conduction-band bottom.", "At a charge of +1, it has 1 N at 1.05 Å. At a charge of −1, it has 1 Al at 1.76 Å and 3 Ga at 1.83 to 1.89 Å."]}, "run_times": {"this_property": ["Our DFT code, r²SCAN DFPT permittivity and Born charges with their ground state (6 atoms, 240 k-points, further k-points of its own for the field's response): 14 s on 4 vCPUs (Intel Xeon 6975P-C).", "Our DFT code, RPA@r²SCAN dielectric matrix at one q-point with its ground state (6 atoms, 9 k-points, 595 empty bands, 150 eV screening cutoff): 7 s on 4 vCPUs (AMD EPYC).", "Our DFT code, DD-RSH-CAM single point (6 atoms, 135 k-points): 11 s on 16 vCPUs (Intel Xeon).", "Our DFT code, r²SCAN single point (6 atoms, 135 k-points): 6 s on 4 vCPUs (Intel Xeon Platinum 8488C).", "Our DFT code, HSE06 single point (6 atoms, 135 k-points): 12 s on 16 vCPUs (AMD EPYC).", "Our DFT code, r²SCAN single point with band energies (6 atoms, 243 k-points, bands at 4 k-points): 9 s on 4 vCPUs (Intel Xeon Platinum 8175M).", "Our DFT code, r²SCAN DFPT Γ-point phonons, permittivity and Born charges with their ground state (6 atoms, 240 k-points, further k-points of its own for the field's response): 40 s on 4 vCPUs (Intel Xeon 6975P-C).", "pydefect, finite-size charge corrections, 18 runs: 2 to 3 s each on 4 vCPUs, summing to 42 s.", "Its runs, timed or not, include those on the perfect crystal, and the semilocal search for the defect's structures."]}}